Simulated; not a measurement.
{"formula": "ScIn2I5", "space_group": "Cm", "property": "relaxed structure and formation energy", "method": {"name": "r²SCAN+rVV10", "program": "our DFT code"}, "notes": ["The values with spin–orbit coupling rest on a further run, with no atom moved. All the others leave it out. In our tests on six compounds, our DFT code and VASP differed by 0.01 eV per atom on average in the coupling's effect on the formation energy.", "The hull is built from a list of measured and predicted phases of these elements, in the same method. Most of those were relaxed by a learned potential and then loosely by DFT, which in a few left the potential's cell as it was.", "In our tests the cohesive energies of 22 transition metals missed by 0.4 eV per atom on average, and a compound carries its elements' errors in proportion.", "A label such as I1 counts that element's sites, in the structure's order.", "The formation energy is relative to hcp Sc (ferromagnetic in r²SCAN+rVV10, unlike the real metal; the moments lower that metal by about 40 meV per Sc atom), fcc In and solid I₂.", "Our list of phases has no other structure of this formula, so none was compared.", "The gap of a halide in r²SCAN+rVV10 is typically 25 to 35% too narrow, by our tests.", "With spin–orbit coupling a gap in r²SCAN+rVV10 is usually too narrow, so it needn't be nearer the real one than the gap without."], "caution": "Some of these results are doubtful; see the notes after them.", "structure": {"cell": {"a": 8.354, "b": 12.886, "c": 6.843, "beta": 116.5}, "sites": [["Sc", "2a", 0, 0, 0], ["In", "4b", 0.0736, 0.2872, 0.6322], ["I", "2a", -0.0223, 0, 0.5871], ["I", "2a", 0.3604, 0, 0.2861], ["I", "2a", 0.6369, 0, 0.9221], ["I", "4b", 0.4909, 0.279, 1.0451]], "relaxed_in": "r²SCAN+rVV10", "before_relaxation": {"source": "a calculated one from the Alexandria database", "space_group": "Cm", "cell": {"a": 10.335, "b": 12.57, "c": 7.57, "beta": 124.36}, "sites": [["Sc", "2a", 0, 0, 0], ["In", "4b", 0.0706, 0.2783, 0.6517], ["I", "2a", 0.0121, 0, 0.6448], ["I", "2a", 0.2955, 0, 0.3783], ["I", "2a", 0.7087, 0, 0.9548], ["I", "4b", 0.4794, 0.2689, 0.9973]]}}, "values": {"formation_energy_eV_per_atom": -0.881, "energy_above_hull_meV_per_atom": 99, "cohesive_energy_eV_per_atom": 2.98, "band_gap_eV": 1.93, "gap_is_direct": false, "least_direct_gap_eV": 2.1, "density_g_per_cm3": 4.58, "volume_Å3_per_atom": 41.2, "magnetic_order": "none", "formation_energy_with_spin_orbit_eV_per_atom": -0.864, "band_gap_with_spin_orbit_eV": 1.81, "least_direct_gap_with_spin_orbit_eV": 1.97, "dimensions_of_bonding": 3, "is_polar": true, "nearest_neighbours_Å": {"Sc–I": 2.75, "In–I": 3.29}, "neighbours": {"Sc": "5 I at 2.75 to 2.87 Å [ScI₅ square pyramid]", "In": "6 I at 3.29 to 3.86 Å [1 more I at 4.47 Å]", "I1": "1 Sc at 2.75 Å and 2 In at 3.77 Å", "I2": "1 Sc at 2.76 Å and 2 In at 3.54 Å", "I3": "1 Sc at 2.84 Å and 2 In at 3.29 Å", "I4": "1 Sc at 2.87 Å and 3 In (1 at 3.31, 1 at 3.37 and 1 at 3.86 Å)"}, "lowest_mixture_of_other_formulas": [{"formula": "InI", "space_group": "Cmcm", "share_of_atoms": 0.5, "formation_energy_eV_per_atom": -0.522, "structure_is_from": "the Materials Project"}, {"formula": "ScI3", "space_group": "R-3", "share_of_atoms": 0.5, "formation_energy_eV_per_atom": -1.437, "structure_is_by_analogy": true}], "energy_above_that_mixture_meV_per_atom": 99}, "notes_on_the_results": {"notes": ["DFT reaches this structure both by itself and after a learned potential has taken the relaxation's first steps. No distortion of lower symmetry was looked for, except any that an order of spins or orbitals brings, so the crystal may be unstable against one.", "The crystal's relaxation moved far from the starting structure.", "Through its 5 I, Sc shares edges with 4 In, and corners with 4 In. Through its 6 I, In shares edges with 2 Sc and 1 In, and corners with 2 Sc and 7 In (In–I–In 80 to 158°).", "No moments survive from a start with parallel spins.", "The band gap is indirect, from a point near k = (0.45, 0, −0.41) to the zone-boundary point k = (0, 0, 0.5). The least direct gap lies at the zone-boundary point k = (0, 0, 0.5). Here k is in the reciprocal axes of the conventional cell."], "on_the_method": {"known_error": "On compounds with a large volume per atom in our tests, it missed measured formation enthalpies by 0.06 eV per atom and volumes by 1.7% on average. Its competing phases and elements may have used any of our builds. Put on one zero, their energies agreed within 0.13 meV per atom in nine of ten, but about one magnetic run in fifty ended in another state."}}, "run_times": {"relaxation_and_ground_state": ["The learned potential PET-MAD, first guess at the structure, which DFT may not use (8 atoms): 13 s on 4 vCPUs (AMD EPYC).", "Our DFT code, r²SCAN+rVV10 single point, 3 runs (8 atoms): from 14 s (3×3×3 k-mesh) to 42 s (3×3×3 k-mesh, spin-polarised) on 4 vCPUs (Intel Xeon), summing to 86 s.", "Our DFT code, r²SCAN+rVV10 relaxation, 3 runs (8 atoms): from 9 s (36 k-points, 2 steps) to 20 s (36 k-points, 10 steps) on 16 vCPUs (Intel Xeon), summing to 47 s.", "Our DFT code, r²SCAN+rVV10 relaxation, 2 runs (8 atoms): 11 s (3×3×3 k-mesh, 2 steps) and 63 s (16 k-points, 10 steps) on 4 vCPUs (Intel Xeon).", "Our DFT code, r²SCAN+rVV10 single point with band energies (8 atoms, 36 k-points, bands at 71 k-points): 10 s on 16 vCPUs (Intel Xeon).", "Our DFT code, r²SCAN+rVV10 single point with band energies (8 atoms, 36 k-points, bands at 23 k-points): 21 s on 4 vCPUs (Intel Xeon).", "Our DFT code, r²SCAN+rVV10+SOC single point with band energies, 2 runs (8 atoms, 3×3×3 k-mesh): 17 s (with a search for the band edges over many further k-points) and 21 s (bands at 11 k-points) on 16 vCPUs (Intel Xeon).", "Together these used 38 vCPU-minutes."]}}